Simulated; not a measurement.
{"material": "amorphous Hf₀.₉Si₀.₁O₂ on GaN", "family": "amorphous insulators on GaN and silicon carbide", "design": {"channel": "GaN", "host": "Hf", "guest": "Si", "share": 0.1, "nitrogen": 0}, "what": "one cell of amorphous Hf₀.₉Si₀.₁O₂", "formula": "Hf30O66Si3", "method": "Quenched from the melt with the learned potential PET-MAD, which also gave the vibrations, and relaxed with its cell in r²SCAN (our DFT code). The gap with vibrations is from one snapshot, so its difference from the gap at rest is noisy. A gap is at Γ. It passes over one filled level for every 20 anions, and up to as many empty ones that are spread over fewer than ten atoms. The optical permittivity is from r²SCAN in VASP.", "check_against_measurements": {"summary": "Barriers for holes were compared with 18 photoemission values from three groups, mostly of simple oxides on GaN. A change of insulator within one group's values was 0.63 eV off, against 1.03 eV for predicting no change, but among the metal oxides alone it was hardly better than predicting no change. Barriers for electrons failed the same check (1.6 eV off, no better than no change), and oxynitrides, the interface's own dipole and the other properties are unchecked.", "properties": {"barrier for holes": {"bar": "missed, with an error in a change of 0.63 eV, where 0.5 was allowed and predicting no change gives 1.03", "least_change_taken_as_resolved": "0.65 eV"}}, "failed": {"barrier for electrons": "an error in a change of 1.63 eV, against a bar of 0.50 and 1.60 for predicting no change"}}, "known_limit": "Against 12 measured cases on GaN and SiC, ten of this method's conduction edges were within about 0.8 eV, as often high as low. MgO's was about 3 eV too low, and that of an oxide of Al and Ti 1.5 eV too high. So a change in the barrier for electrons between insulators was no better than predicting none.", "caveats": ["By our own rule, a cell is partly crystallised if its cations' strongest Bragg peak is over half a perfect crystal's. Glassy ones have 0.15 to 0.4 of it, and some lie between.", "The hybrid's gaps of these glasses can miss those of real films by about 2 eV either way. Silica's is 9.9 eV against a measured 8.9 (Afanas'ev and Stesmans, 2000), and MgO's barriers on GaN are 2.3 eV for holes and 0.1 for electrons, against a measured 1.2 and 2.8 (Supardan and colleagues, 2019)."], "quench_ps": 13.8, "partly_crystallised": false, "density_g_cm3": 7.802, "optical_permittivity_zz": 3.633, "gap_ev": {"r2scan": 4.929, "hse06": 6.031, "dielectric_dependent_pbe0": 7.033, "dielectric_dependent_pbe0_with_vibrations": 6.776}, "cations": {"Hf": {"anions_around": 6.133, "median_bond_angstrom": 2.09}, "Si": {"anions_around": 4.0, "median_bond_angstrom": 1.627}}, "largest_force_left_ev_angstrom": 0.046, "structure_from_learned_potential": {"lattice_angstrom": [[11.139, 0.0, 0.0], [0.0, 11.139, 0.0], [0.0, 0.0, 11.139]], "sites_fractional": [["O", 0.7815, 0.9527, 0.2506], ["Hf", 0.1952, 0.0774, 0.8879], ["Hf", 0.1586, 0.1368, 0.182], ["O", 0.4902, 0.6724, 0.3545], ["O", 0.1086, 0.3414, 0.4555], ["O", 0.7911, 0.2147, 0.7337], ["O", 0.8877, 0.4226, 0.3193], ["Hf", 0.3431, 0.1294, 0.4494], ["O", 0.5313, 0.3684, 0.6115], ["O", 0.463, 0.5208, 0.7484], ["Hf", 0.246, 0.4615, 0.4701], ["O", 0.8224, 0.3045, 0.1238], ["O", 0.6123, 0.6058, 0.1348], ["O", 0.2887, 0.7729, 0.2733], ["O", 0.2266, 0.3487, 0.7547], ["Hf", 0.1975, 0.9485, 0.6335], ["O", 0.4874, 0.7752, 0.5707], ["O", 0.8257, 0.8796, 0.8046], ["Hf", 0.9676, 0.2665, 0.3728], ["O", 0.7845, 0.3739, 0.5807], ["O", 0.2659, 0.5724, 0.8699], ["Hf", 0.1362, 0.2474, 0.622], ["O", 0.6263, 0.1244, 0.2458], ["O", 0.8791, 0.9835, 0.4536], ["Hf", 0.9552, 0.4274, 0.1217], ["O", 0.1126, 0.1044, 0.7304], ["O", 0.177, 0.0955, 0.5174], ["O", 0.0628, 0.6591, 0.7847], ["Hf", 0.4073, 0.3297, 0.7624], ["O", 0.779, 0.2207, 0.3896], ["Hf", 0.3444, 0.7478, 0.4496], ["Si", 0.5126, 0.5155, 0.6098], ["O", 0.3356, 0.1857, 0.8545], ["O", 0.188, 0.6301, 0.4202], ["O", 0.559, 0.9216, 0.7662], ["O", 0.9249, 0.5938, 0.5231], ["O", 0.238, 0.7726, 0.6017], ["Hf", 0.6757, 0.8346, 0.8797], ["O", 0.9437, 0.7754, 0.2019], ["O", 0.5093, 0.1663, 0.0192], ["O", 0.6351, 0.5742, 0.556], ["Hf", 0.8527, 0.9221, 0.6357], ["Hf", 0.1153, 0.4848, 0.8052], ["O", 0.3482, 0.9416, 0.4783], ["O", 0.5292, 0.352, 0.1564], ["Hf", 0.631, 0.9767, 0.1349], ["Hf", 0.6903, 0.2948, 0.2384], ["O", 0.3293, 0.9982, 0.9895], ["Hf", 0.1896, 0.739, 0.8933], ["Si", 0.4481, 0.2919, 0.0487], ["O", 0.0067, 0.1126, 0.2874], ["Hf", 0.7757, 0.6883, 0.162], ["O", 0.5948, 0.9129, 0.4182], ["O", 0.3194, 0.4482, 0.3013], ["Hf", 0.7909, 0.5094, 0.4504], ["O", 0.6366, 0.4369, 0.341], ["O", 0.0893, 0.5435, 0.2066], ["O", 0.1808, 0.9024, 0.8209], ["O", 0.9935, 0.3585, 0.728], ["O", 0.3637, 0.0121, 0.6981], ["Hf", 0.4483, 0.5943, 0.9283], ["Hf", 0.5017, 0.5277, 0.2429], ["O", 0.5971, 0.6755, 0.8816], ["Hf", 0.647, 0.2234, 0.6212], ["O", 0.7009, 0.0432, 0.5933], ["Hf", 0.6322, 0.7415, 0.4597], ["O", 0.4566, 0.387, 0.9318], ["Hf", 0.2292, 0.4415, 0.1409], ["Hf", 0.1139, 0.7145, 0.2504], ["O", 0.7512, 0.6608, 0.3449], ["Hf", 0.3173, 0.8632, 0.1149], ["Hf", 0.0702, 0.6871, 0.5705], ["Hf", 0.5103, 0.9542, 0.5952], ["O", 0.5222, 0.1314, 0.5017], ["O", 0.0866, 0.4375, 0.9902], ["O", 0.0558, 0.8093, 0.4007], ["O", 0.375, 0.5433, 0.0978], ["Hf", 0.9648, 0.9311, 0.301], ["O", 0.7543, 0.7947, 0.5788], ["O", 0.148, 0.952, 0.1966], ["Hf", 0.4726, 0.0566, 0.8722], ["O", 0.1513, 0.5233, 0.6199], ["O", 0.3072, 0.1453, 0.2842], ["O", 0.0874, 0.3115, 0.2123], ["O", 0.3964, 0.5496, 0.5276], ["Hf", 0.7158, 0.0455, 0.398], ["O", 0.0973, 0.1348, 0.0152], ["O", 0.1606, 0.7511, 0.0667], ["O", 0.4826, 0.8976, 0.1692], ["O", 0.3113, 0.288, 0.5521], ["O", 0.5381, 0.1913, 0.7572], ["O", 0.368, 0.7591, 0.963], ["O", 0.8616, 0.5661, 0.0754], ["Si", 0.8828, 0.2958, 0.6592], ["O", 0.6241, 0.994, 0.959], ["O", 0.9564, 0.216, 0.558], ["O", 0.7201, 0.8235, 0.061], ["O", 0.3054, 0.2855, 0.0877], ["O", 0.0249, 0.866, 0.6271]]}, "structure_after_r2scan": {"lattice_angstrom": [[10.863, -0.255, 0.115], [-0.255, 11.593, -0.028], [0.115, -0.028, 10.983]], "sites_fractional": [["O", 0.7992, 0.9693, 0.2417], ["Hf", 0.1867, 0.0675, 0.8918], ["Hf", 0.163, 0.1508, 0.1842], ["O", 0.4789, 0.6675, 0.3571], ["O", 0.1249, 0.3326, 0.4656], ["O", 0.7827, 0.2289, 0.7322], ["O", 0.8903, 0.417, 0.321], ["Hf", 0.3475, 0.1207, 0.4526], ["O", 0.5516, 0.3639, 0.6091], ["O", 0.4771, 0.5094, 0.7521], ["Hf", 0.2389, 0.4757, 0.4703], ["O", 0.8079, 0.3082, 0.1239], ["O", 0.603, 0.6028, 0.123], ["O", 0.2818, 0.7713, 0.2609], ["O", 0.2331, 0.3596, 0.7485], ["Hf", 0.1903, 0.9447, 0.6331], ["O", 0.4789, 0.7779, 0.5657], ["O", 0.8258, 0.8956, 0.8121], ["Hf", 0.9703, 0.2698, 0.3809], ["O", 0.8133, 0.3858, 0.5738], ["O", 0.2718, 0.5806, 0.8643], ["Hf", 0.1445, 0.2339, 0.6309], ["O", 0.6296, 0.1197, 0.2441], ["O", 0.8865, 0.9795, 0.4547], ["Hf", 0.9459, 0.4289, 0.1259], ["O", 0.1034, 0.0926, 0.7341], ["O", 0.1738, 0.0852, 0.5185], ["O", 0.0612, 0.6541, 0.7876], ["Hf", 0.411, 0.3193, 0.7558], ["O", 0.7688, 0.2218, 0.4051], ["Hf", 0.3366, 0.764, 0.4381], ["Si", 0.523, 0.5019, 0.6118], ["O", 0.3245, 0.1806, 0.8458], ["O", 0.1877, 0.6339, 0.422], ["O", 0.5543, 0.9248, 0.7681], ["O", 0.9247, 0.6131, 0.5], ["O", 0.2352, 0.7768, 0.5998], ["Hf", 0.669, 0.8438, 0.881], ["O", 0.9379, 0.7784, 0.2087], ["O", 0.5058, 0.1774, 0.0093], ["O", 0.641, 0.5748, 0.5556], ["Hf", 0.8496, 0.9237, 0.6365], ["Hf", 0.1208, 0.4854, 0.8053], ["O", 0.3511, 0.9406, 0.4662], ["O", 0.523, 0.351, 0.1598], ["Hf", 0.6383, 0.9741, 0.1381], ["Hf", 0.6775, 0.2898, 0.2439], ["O", 0.3299, 0.998, 0.9822], ["Hf", 0.1927, 0.7397, 0.8927], ["Si", 0.4441, 0.2944, 0.046], ["O", 0.012, 0.1212, 0.3], ["Hf", 0.7699, 0.6875, 0.1553], ["O", 0.6093, 0.9038, 0.4129], ["O", 0.3152, 0.4515, 0.3007], ["Hf", 0.7912, 0.5108, 0.4445], ["O", 0.6342, 0.4368, 0.3408], ["O", 0.0871, 0.5411, 0.2096], ["O", 0.1759, 0.8968, 0.822], ["O", 0.0017, 0.3519, 0.7392], ["O", 0.363, 0.008, 0.6888], ["Hf", 0.453, 0.5925, 0.929], ["Hf", 0.497, 0.5247, 0.2468], ["O", 0.5989, 0.6845, 0.8742], ["Hf", 0.6531, 0.2198, 0.6059], ["O", 0.7055, 0.0405, 0.5951], ["Hf", 0.6297, 0.7373, 0.4621], ["O", 0.4522, 0.3857, 0.9308], ["Hf", 0.2231, 0.4394, 0.1387], ["Hf", 0.1032, 0.7091, 0.249], ["O", 0.7408, 0.6573, 0.3366], ["Hf", 0.3149, 0.8704, 0.1119], ["Hf", 0.067, 0.6867, 0.5845], ["Hf", 0.5146, 0.9502, 0.5928], ["O", 0.5335, 0.1179, 0.4911], ["O", 0.0854, 0.4385, 0.9923], ["O", 0.0743, 0.821, 0.3945], ["O", 0.3722, 0.54, 0.0966], ["Hf", 0.9813, 0.9364, 0.299], ["O", 0.7412, 0.7979, 0.5915], ["O", 0.1552, 0.9692, 0.1946], ["Hf", 0.4742, 0.0631, 0.8689], ["O", 0.1389, 0.5277, 0.6201], ["O", 0.3119, 0.1601, 0.2904], ["O", 0.0821, 0.3151, 0.2149], ["O", 0.402, 0.5167, 0.5321], ["Hf", 0.7247, 0.0436, 0.3955], ["O", 0.0927, 0.1328, 0.0198], ["O", 0.1473, 0.7574, 0.0647], ["O", 0.4776, 0.907, 0.1777], ["O", 0.3291, 0.2536, 0.5772], ["O", 0.5366, 0.1851, 0.744], ["O", 0.3702, 0.7595, 0.9686], ["O", 0.8612, 0.5653, 0.0815], ["Si", 0.8892, 0.3014, 0.6616], ["O", 0.6207, 0.999, 0.9643], ["O", 0.9586, 0.2136, 0.5651], ["O", 0.713, 0.8239, 0.0642], ["O", 0.2971, 0.2852, 0.0894], ["O", 0.017, 0.8559, 0.6311]]}, "run_times": ["r²SCAN and HSE06 on the channel's crystal in our DFT code (4 atoms): 11 s on 16 vCPUs (Intel Xeon).", "melt, quench and vibrations of the glass with PET-MAD, 6 runs (99 atoms): 1,576 to 2,757 s each on 4 vCPUs (AMD EPYC).", "r²SCAN relaxation of the glass in our DFT code, 6 runs (99 atoms): 158 to 299 s each on 16 vCPUs (AMD EPYC, Intel Xeon).", "levels of the glass in our DFT code, once with HSE06 and twice with dielectric-dependent PBE0, 6 runs (99 atoms): 419 to 753 s each on 16 vCPUs (AMD EPYC, Intel Xeon).", "melt and quench of the insulator on the channel with PET-MAD, 10 runs (285 atoms): 712 to 1,735 s each on 16 vCPUs (AMD EPYC, Intel Xeon).", "r²SCAN relaxation of the stack in our DFT code, 10 runs (375 atoms): 466 to 1,391 s each on 16 vCPUs (AMD EPYC, Intel Xeon)."]}